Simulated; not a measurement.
{"material": "Pt(111) on SiC(110) (zinc blende structure)", "family": "metal films on ceramics with which they would react", "design": {"metal": "Pt(111)", "substrate": "SiC(110)"}, "interface": "Pt(111) on SiC(110) (zinc blende structure)", "metal_structure": "fcc", "model": "A clean film on a clean face, at 0 K. It is strained to a common cell with at least six of its atoms to a layer, and never to a smaller one or a multiple of that, even where the two lattices match, so it usually meets the face at many different sites. The work of adhesion is the work to part them, or twice the metal's surface energy if that is less. The contact angle follows from it by the Young–Dupré equation.", "method": "r²SCAN+rVV10 with PAW at 450 eV, in the DFT code. The learned potential PET-MAD searched for the face's reconstruction and the film's placing, and DFT relaxed the lowest that it found, with the ceramic's lower half held and the film's outer layers rigid. There is no dipole correction. Each material's crystal and surface energy, and an insulator's band edges, were calculated once beforehand, and aren't among this design's timed runs.", "check_against_measurements": {"summary": "This method failed its check. On 45 pairs that would react, changes in the work of adhesion were 1.3 J/m² from those of liquid drops, mostly read at second hand, where 0.45 was allowed and predicting none gives 0.94. Under half of the large changes had the right sign. The drops' works were divided by 0.78, for temperature. A real drop lies on the products of its reaction, while this film lies on the unreacted crystal. The angle was not scored, and the height and any barrier are unchecked.", "properties": {}}, "warnings": ["A barrier below about 1 eV may be no barrier at all, since r²SCAN's Fermi level stops near its own conduction edge, which lies up to 0.8 eV below HSE06's."], "work_of_adhesion_J_per_m2": 4.19, "work_to_part_J_per_m2": 4.19, "work_to_part_before_sides_relax_J_per_m2": 5.08, "work_to_part_by_PET_MAD_J_per_m2": 3.54, "given_back_as_sides_relax_J_per_m2": {"film": 0.26, "ceramic": 0.63}, "contact_angle_degrees": 5, "metal_surface_energy_J_per_m2": 2.1, "ceramic_surface_energy_mean_of_both_faces_J_per_m2": 3.4, "first_layer_above_highest_ceramic_atom_angstrom": 2.08, "first_layer_to_nearest_ceramic_atom": {"Pt–C": {"least_angstrom": 2.1, "mean_angstrom": 2.62, "film_atoms": 10, "film_atoms_near_the_least": 5, "near_means_within_angstrom": 0.35}, "Pt–Si": {"least_angstrom": 2.32, "mean_angstrom": 2.59, "film_atoms": 10, "film_atoms_near_the_least": 6, "near_means_within_angstrom": 0.35}}, "in_the_top_angstrom_of_a_cell_of_the_bare_face": "1 C and 1 Si", "area_angstrom2": 67.0, "film_principal_strains": [0.0491, -0.0437], "angle_as_laid_between_film_shortest_in_plane_bond_and_face_shortest_repeat_degrees": 8.9, "k_mesh": [5, 2, 1], "electron_barrier_with_HSE06_edges_eV": 0.97, "ceramic_HSE06_gap_on_its_mesh_eV": 2.22, "barrier_range_over_the_middle_atoms_eV": 0.2, "barrier_definition": "The bulk's HSE06 conduction edge, lined up on the electrostatic potential at the slab's middle atoms, less the slab's r²SCAN+rVV10 Fermi level. The range is the span of those atoms' line-ups. That span is between single sites of a thin, relaxed slab, and isn't the mean's error. In 173 test designs the innermost atoms alone moved the mean by at most about 0.25 eV.", "bulk_HSE06_and_r2SCAN_edges_seconds_on_16_CPUs": 9, "structure_relaxed_by_PET_MAD": {"cell_angstrom": [[3.077, 4.352, 0.0], [-9.231, 8.703, 0.0], [0.0, 0.0, 27.671]], "elements": ["C", "C", "C", "C", "C", "Si", "Si", "Si", "Si", "Si", "C", "C", "C", "C", "C", "Si", "Si", "Si", "Si", "Si", "C", "C", "C", "C", "C", "Si", "Si", "Si", "Si", "Si", "C", "C", "C", "C", "C", "Si", "Si", "Si", "Si", "Si", "C", "C", "C", "C", "C", "Si", "Si", "Si", "Si", "Si", "C", "C", "C", "C", "C", "Si", "Si", "Si", "Si", "Si", "Pt", "Pt", "Pt", "Pt", "Pt", "Pt", "Pt", "Pt", "Pt", "Pt", "Pt", "Pt", "Pt", "Pt", "Pt", "Pt", "Pt", "Pt", "Pt", "Pt", "Pt", "Pt", "Pt", "Pt", "Pt", "Pt", "Pt", "Pt", "Pt", "Pt", "Pt", "Pt", "Pt", "Pt", "Pt", "Pt", "Pt", "Pt", "Pt", "Pt"], "positions_angstrom": [[-7.686, 7.654, 5.5], [-1.532, 7.654, 5.5], [-4.609, 7.654, 5.5], [1.545, 3.303, 5.5], [-1.532, 3.303, 5.5], [-6.147, 8.504, 5.724], [-3.07, 4.153, 5.724], [-3.07, 8.504, 5.724], [-6.147, 12.856, 5.724], [0.007, 4.153, 5.724], [-6.15, 9.826, 7.006], [-3.073, 5.474, 7.006], [-3.073, 9.826, 7.006], [0.004, 1.123, 7.006], [0.004, 5.474, 7.006], [-4.612, 10.889, 6.974], [-1.535, 6.537, 6.974], [-4.612, 6.537, 6.974], [1.542, 2.186, 6.974], [-1.535, 2.186, 6.974], [-7.693, 7.615, 8.569], [-1.539, 7.615, 8.569], [-4.616, 7.615, 8.569], [1.538, 3.264, 8.569], [-1.539, 3.264, 8.569], [-6.154, 8.703, 8.569], [-3.077, 4.352, 8.569], [-3.077, 8.703, 8.569], [0.0, 0.0, 8.569], [0.0, 4.352, 8.569], [-6.16, 9.78, 10.105], [-3.07, 5.452, 10.1], [-3.087, 9.781, 10.102], [0.001, 1.086, 10.103], [0.007, 5.448, 10.098], [-4.623, 10.867, 10.104], [-1.528, 6.535, 10.104], [-4.622, 6.515, 10.105], [1.538, 2.171, 10.106], [-1.533, 2.182, 10.106], [-7.705, 7.599, 11.642], [-1.518, 7.662, 11.616], [-4.636, 7.592, 11.652], [1.539, 3.275, 11.632], [-1.525, 3.303, 11.623], [-6.169, 8.659, 11.654], [-3.055, 4.37, 11.666], [-3.092, 8.66, 11.646], [0.0, -0.024, 11.656], [0.014, 4.354, 11.656], [-6.187, 9.779, 13.116], [-3.033, 5.538, 13.121], [-3.12, 9.748, 13.138], [-0.001, 1.117, 13.103], [0.027, 5.513, 13.095], [-4.643, 10.817, 13.15], [-1.492, 6.577, 13.145], [-4.641, 6.452, 13.166], [-7.696, 10.852, 13.138], [-1.512, 2.186, 13.13], [3.23, 9.522, 15.175], [1.686, 7.392, 15.285], [-1.179, 7.592, 15.236], [0.367, 9.709, 15.211], [-1.862, 11.212, 15.43], [-4.792, 11.443, 15.373], [-0.302, 13.374, 15.109], [-3.204, 13.57, 15.153], [3.07, 5.036, 15.17], [4.603, 7.243, 15.328], [4.598, 9.007, 17.578], [3.069, 6.819, 17.652], [0.233, 7.173, 17.636], [1.794, 9.347, 17.576], [-0.915, 9.772, 17.624], [-3.577, 10.39, 17.632], [0.508, 12.017, 17.572], [-2.153, 12.657, 17.648], [-4.894, 13.039, 17.606], [-3.315, 15.185, 17.652], [2.847, 3.676, 19.904], [4.385, 5.852, 19.904], [1.616, 6.287, 19.904], [3.154, 8.463, 19.904], [0.385, 8.898, 19.904], [-2.384, 9.334, 19.904], [1.924, 11.074, 19.904], [-0.846, 11.509, 19.904], [-3.615, 11.944, 19.904], [-2.077, 14.12, 19.904], [3.257, 10.059, 22.171], [1.718, 7.883, 22.171], [-1.051, 8.318, 22.171], [0.488, 10.494, 22.171], [-2.282, 10.929, 22.171], [-5.051, 11.364, 22.171], [-0.743, 13.105, 22.171], [-3.513, 13.54, 22.171], [2.949, 5.272, 22.171], [4.488, 7.448, 22.171]]}, "structure_relaxed_by_DFT": {"cell_angstrom": [[3.077, 4.352, 0.0], [-9.231, 8.703, 0.0], [0.0, 0.0, 27.671]], "elements": ["C", "C", "C", "C", "C", "Si", "Si", "Si", "Si", "Si", "C", "C", "C", "C", "C", "Si", "Si", "Si", "Si", "Si", "C", "C", "C", "C", "C", "Si", "Si", "Si", "Si", "Si", "C", "C", "C", "C", "C", "Si", "Si", "Si", "Si", "Si", "C", "C", "C", "C", "C", "Si", "Si", "Si", "Si", "Si", "C", "C", "C", "C", "C", "Si", "Si", "Si", "Si", "Si", "Pt", "Pt", "Pt", "Pt", "Pt", "Pt", "Pt", "Pt", "Pt", "Pt", "Pt", "Pt", "Pt", "Pt", "Pt", "Pt", "Pt", "Pt", "Pt", "Pt", "Pt", "Pt", "Pt", "Pt", "Pt", "Pt", "Pt", "Pt", "Pt", "Pt", "Pt", "Pt", "Pt", "Pt", "Pt", "Pt", "Pt", "Pt", "Pt", "Pt"], "positions_angstrom": [[-7.686, 7.654, 5.5], [-1.532, 7.654, 5.5], [-4.609, 7.654, 5.5], [1.545, 3.303, 5.5], [-1.532, 3.303, 5.5], [-6.147, 8.504, 5.724], [-3.07, 4.153, 5.724], [-3.07, 8.504, 5.724], [-6.147, 12.856, 5.724], [0.007, 4.153, 5.724], [-6.15, 9.826, 7.006], [-3.073, 5.474, 7.006], [-3.073, 9.826, 7.006], [0.004, 1.123, 7.006], [0.004, 5.474, 7.006], [-4.612, 10.889, 6.974], [-1.535, 6.537, 6.974], [-4.612, 6.537, 6.974], [1.542, 2.186, 6.974], [-1.535, 2.186, 6.974], [-7.693, 7.615, 8.569], [-1.539, 7.615, 8.569], [-4.616, 7.615, 8.569], [1.538, 3.264, 8.569], [-1.539, 3.264, 8.569], [-6.154, 8.703, 8.569], [-3.077, 4.352, 8.569], [-3.077, 8.703, 8.569], [0.0, 0.0, 8.569], [0.0, 4.352, 8.569], [-6.159, 9.788, 10.104], [-3.066, 5.463, 10.098], [-3.083, 9.792, 10.096], [0.003, 1.093, 10.104], [0.011, 5.457, 10.099], [-4.622, 10.871, 10.096], [-1.524, 6.542, 10.096], [-4.618, 6.522, 10.097], [1.539, 2.175, 10.098], [-1.53, 2.187, 10.098], [-7.702, 7.604, 11.638], [-1.511, 7.673, 11.608], [-4.63, 7.606, 11.64], [1.543, 3.28, 11.628], [-1.518, 3.313, 11.618], [-6.167, 8.663, 11.64], [-3.048, 4.381, 11.653], [-3.085, 8.671, 11.626], [0.003, -0.022, 11.646], [0.02, 4.361, 11.647], [-6.181, 9.79, 13.096], [-3.024, 5.566, 13.094], [-3.105, 9.775, 13.101], [0.004, 1.128, 13.088], [0.037, 5.535, 13.08], [-4.638, 10.812, 13.12], [-1.483, 6.587, 13.111], [-4.633, 6.471, 13.131], [-7.69, 10.847, 13.106], [-1.5, 2.192, 13.098], [3.266, 9.56, 15.147], [1.716, 7.445, 15.233], [-1.135, 7.627, 15.197], [0.382, 9.748, 15.162], [-1.858, 11.209, 15.405], [-4.805, 11.422, 15.356], [-0.283, 13.368, 15.038], [-3.232, 13.555, 15.109], [3.07, 5.042, 15.141], [4.604, 7.259, 15.292], [4.597, 8.988, 17.528], [3.065, 6.798, 17.586], [0.239, 7.155, 17.565], [1.799, 9.334, 17.51], [-0.912, 9.749, 17.56], [-3.574, 10.374, 17.561], [0.511, 11.998, 17.507], [-2.155, 12.656, 17.588], [-4.905, 13.023, 17.55], [-3.322, 15.16, 17.584], [2.811, 3.693, 19.818], [4.35, 5.869, 19.818], [1.58, 6.304, 19.818], [3.119, 8.48, 19.818], [0.35, 8.915, 19.818], [-2.42, 9.35, 19.818], [1.888, 11.091, 19.818], [-0.881, 11.526, 19.818], [-3.651, 11.961, 19.818], [-2.112, 14.137, 19.818], [3.221, 10.076, 22.085], [1.683, 7.9, 22.085], [-1.086, 8.335, 22.085], [0.452, 10.511, 22.085], [-2.317, 10.946, 22.085], [-5.087, 11.381, 22.085], [-0.779, 13.122, 22.085], [-3.548, 13.557, 22.085], [2.914, 5.289, 22.085], [4.452, 7.465, 22.085]]}, "notes_on_the_results": {"warnings": ["By PET-MAD's energies of known phases, these two would react, by 0.42 eV an atom. This is their contact before any new phase has grown."]}, "run_times": ["search of a film's placings with PET-MAD (100 atoms): 73 s on 16 vCPUs (AMD EPYC).", "r²SCAN+rVV10 relaxation of a slab, 5 runs (40 to 100 atoms): 41 to 323 s each on 16 vCPUs (AMD EPYC, Intel Xeon).", "r²SCAN+rVV10 levels of a slab (100 atoms): 219 s on 16 vCPUs (Intel Xeon)."]}